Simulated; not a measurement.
{"formula": "Ni3P", "space_group": "I-4", "property": "relaxed structure and ground state", "method": {"name": "LAK", "program": "VASP 6.6.1", "in_general": "The crystal is relaxed with density functional theory in VASP, a plane-wave PAW code, using LAK, a meta-GGA functional, with spin. DFT starts from a learned potential's guess (PET-MAD or PET-OMat) where that lies near the starting structure, and from the starting structure too where the guess goes far. A few collinear magnetic orders are tried wherever a moment survives, and the relaxation keeps the starting symmetry unless such an order lowers it. All this is at 0 K, for perfectly ordered crystals, without zero-point energy, spin–orbit coupling, a Hubbard U or long-range dispersion forces. VASP gives the energies, forces and stresses, and our own optimiser moves the atoms and the cell, with the stress corrected for the finite cutoff."}, "values": {"volume_Å3_per_atom": 11.05, "density_g_per_cm3": 7.78, "formation_energy_eV_per_atom": -0.341, "band_gap_eV": 0.0, "magnetic_order": "none"}, "structure": {"cell": {"a": 8.977, "c": 4.387}, "sites": [["Ni", "8g", 0.0318, 0.1345, 0.2294], ["Ni", "8g", 0.0772, 0.6118, 0.0089], ["Ni", "8g", 0.1685, 0.7203, 0.4977], ["P", "8g", 0.0481, 0.2148, 0.7317]], "relaxed_in": "LAK", "starting_structure": "a measured one from the Crystallography Open Database", "before_relaxation": {"space_group": "I-4", "cell": {"a": 8.95, "c": 4.385}, "sites": [["Ni", "8g", 0.031, 0.1349, 0.222], ["Ni", "8g", 0.0783, 0.6132, 0.002], ["Ni", "8g", 0.1677, 0.7201, 0.5], ["P", "8g", 0.0458, 0.2131, 0.73]]}}, "measured": ["Measured at an unlisted temperature: a = 8.950 Å and c = 4.385 Å (Skála and Drábek, Mineralogical Magazine, 2003; COD 9011823). The relaxed volume is 0.7% larger. In the measured cell, the relaxed fractional coordinates put every atom within 0.04 Å of its measured place."], "notes_on_the_results": {"notes": ["Relaxed Ni₃P: space group I-4, 16 atoms in the primitive cell, 11.05 Å³ per atom, 7.78 g/cm³", "Neighbours: Ni1 has 4 P at 2.30 to 2.35 Å and 10 Ni at 2.48 to 2.95 Å. Ni2 has 2 P at 2.22 and 2.27 Å and 12 Ni at 2.44 to 2.92 Å. Ni3 has 3 P (1 at 2.21, 1 at 2.27 and 1 at 2.35 Å) and 10 Ni at 2.49 to 2.83 Å. P has 9 Ni at 2.21 to 2.35 Å.", "Formation energy: −0.341 eV per atom, from ferromagnetic fcc Ni (space group Fm-3m) and black P (space group Cmce; measured enthalpies start from red P or else from white P, which lies higher).", "Magnetism: no moments. No lower state came from starting with parallel spins. The first, coarse run had moments, which died in the relaxation.", "Band gap (LAK): none, so it is a metal. The density of states at the Fermi level, averaged over about 0.1 eV, is 0.59 per eV per atom."]}, "run_times": {"this_calculation": ["VASP, LAK single point, 2 runs (16 atoms, light settings): 7.6 min (24 k-points, spin-polarised) and 7.6 min (160 k-points) on 4 vCPUs.", "VASP, LAK single point, 2 runs (16 atoms): 7.3 min (320 k-points) and 8.8 min (160 k-points, spin-polarised, light settings) on 16 vCPUs.", "The learned potential PET-OMat, finite-difference Hessian to precondition DFT's relaxation, 2 runs (16 atoms): 9 s each on 4 vCPUs.", "VASP, LAK relaxation, 2 runs (16 atoms, 160 k-points, spin-polarised): 30 min (5 steps) and 64 min (8 steps) on 16 vCPUs (AMD EPYC).", "VASP, LAK single point with band energies (16 atoms, 320 k-points, bands at 101 k-points): 14 min on 16 vCPUs (Intel Xeon).", "Together these used 34 vCPU-hours."]}}